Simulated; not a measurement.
{"formula": "Sn4GeTe5", "space_group": "I4", "property": "Seebeck coefficient against doping and temperature", "of": {"carriers": "holes"}, "method": {"name": "Boltzmann equation at a constant relaxation time, on HSE06's bands with spin–orbit coupling, as our own script fitted them to its levels and r²SCAN's", "program": "The DFT code and BoltzTraP2 26.3.1", "known_error": "In our tests on 16 doped crystals with gaps under 1 eV in r²SCAN, it missed 66 measured coefficients by 20 μV/K in the median, and nine in ten by under 70."}, "notes": ["BoltzTraP2 interpolated the bands from 694 k-points that symmetry leaves distinct, and misses further points near the edges by about 8 meV.", "The undoped values hang on the gap, and the coefficient above all on the assumption that electrons and holes have the same relaxation time. At 300 K they hold only for a perfect crystal, since a real one's defects can outnumber so few carriers.", "Each mass is that of one parabolic band with as many holes and the same conductivity or Seebeck coefficient. Those are of the holes alone, and count the undoped crystal's own among them.", "The values without an axis are for grains of all orientations side by side.", "While one sign of carrier conducts, the coefficient depends on how the relaxation time changes with energy, and not on its length. The second set of values has scattering in proportion to the density of states, which in doped crystals missed measurements by more, nearly always falling short, and sometimes had the wrong sign.", "Doping only moves the Fermi level in the static crystal's bands, which is crude at 10²¹ per cm³. Phonon drag and polarons are left out, and whether the crystal can be so doped or so heated isn't calculated.", "The remaining notes are on the crystal's structure and ground state.", "The ground state's two gaps alone don't show whether spin–orbit coupling has inverted the bands.", "With spin–orbit coupling a gap in r²SCAN+rVV10 is usually too narrow, unless the bands are inverted, so it needn't be nearer the real one than the gap without."], "caution": "The crystal's structure or ground state is in some doubt; see the notes after the results.", "values": {"net_doping_per_cm3": [1e+18, 1e+19, 1e+20, 1e+21], "seebeck_coefficient_microvolt_per_K": {"300 K": [371, 193, 94, 30], "600 K": [296, 319, 170, 60], "900 K": [105, 258, 224, 86]}, "seebeck_coefficient_with_scattering_by_density_of_states_microvolt_per_K": {"300 K": [297, 117, 15, 6], "600 K": [240, 204, 60, 13], "900 K": [91, 174, 108, 23]}, "seebeck_coefficient_by_axis_microvolt_per_K": {"a": {"300 K": [374, 195, 94, 28], "600 K": [308, 319, 168, 57], "900 K": [116, 262, 221, 84]}, "c": {"300 K": [352, 184, 95, 38], "600 K": [238, 319, 181, 70], "900 K": [57, 238, 239, 96]}}, "conductivity_over_relaxation_time_1e18_per_ohm_m_s": {"300 K": [0.26, 2.5, 22, 130], "600 K": [0.39, 2.2, 19, 130], "900 K": [2.0, 2.7, 17, 120]}, "conductivity_over_relaxation_time_by_axis_1e18_per_ohm_m_s": {"a": {"300 K": [0.32, 3.2, 28, 160], "600 K": [0.49, 2.8, 24, 150], "900 K": [2.4, 3.4, 21, 140]}, "c": {"300 K": [0.13, 1.2, 9.3, 76], "600 K": [0.2, 1.0, 8.9, 72], "900 K": [1.1, 1.4, 8.3, 67]}}, "undoped_seebeck_coefficient_microvolt_per_K": {"300 K": 107, "600 K": 102, "900 K": 78}, "undoped_seebeck_coefficient_with_scattering_by_density_of_states_microvolt_per_K": {"300 K": 240, "600 K": 113, "900 K": 75}, "undoped_seebeck_coefficient_by_axis_microvolt_per_K": {"a": {"300 K": 139, "600 K": 121, "900 K": 89}, "c": {"300 K": -22, "600 K": 15, "900 K": 28}}, "undoped_conductivity_over_relaxation_time_1e18_per_ohm_m_s": {"300 K": 0.0034, "600 K": 0.3, "900 K": 1.9}, "undoped_conductivity_over_relaxation_time_by_axis_1e18_per_ohm_m_s": {"a": {"300 K": 0.0041, "600 K": 0.37, "900 K": 2.4}, "c": {"300 K": 0.002, "600 K": 0.17, "900 K": 1.1}}, "undoped_carriers_of_each_sign_per_cm3": {"300 K": 7400000000000000.0, "600 K": 8.1e+17, "900 K": 6.3e+18}, "fermi_level_below_the_valence_band_top_eV": {"300 K": [-0.04, 0.03, 0.15, 0.39], "600 K": [-0.14, -0.03, 0.12, 0.37], "900 K": [-0.16, -0.11, 0.07, 0.35]}, "conductivity_mass_in_electron_masses": {"300 K": [0.11, 0.11, 0.13, 0.21], "600 K": [0.13, 0.13, 0.15, 0.22], "900 K": [0.15, 0.16, 0.17, 0.24]}, "seebeck_mass_in_electron_masses": {"300 K": [0.38, 0.42, 0.72, 1.0], "600 K": [0.59, 0.62, 0.79, 1.0], "900 K": [0.77, 0.78, 0.86, 1.0]}, "highest_power_factor_over_relaxation_time_1e10_W_per_m_K2_s": {"300 K": 22, "600 K": 65, "900 K": 110}, "doping_at_that_power_factor_per_cm3": {"300 K": 3e+20, "600 K": 3e+20, "900 K": 4e+20}, "seebeck_coefficient_at_that_power_factor_microvolt_per_K": {"300 K": 66, "600 K": 115, "900 K": 142}, "with_a_coefficient_of_at_least_100_microvolt_per_K": {"highest_power_factor_over_relaxation_time_1e10_W_per_m_K2_s": {"300 K": 18}, "doping_at_that_power_factor_per_cm3": {"300 K": 8e+19}, "seebeck_coefficient_at_that_power_factor_microvolt_per_K": {"300 K": 101}}, "gap_of_these_bands_eV": 0.35}, "structure": {"cell": {"a": 9.896, "c": 6.312}, "sites": [["Sn", "8c", 0.0972, 0.3013, 0], ["Ge", "2a", 0, 0, 0.4776], ["Te", "2a", 0, 0, 0.0379], ["Te", "8c", 0.0982, 0.2906, 0.5213]], "relaxed_in": "r²SCAN+rVV10", "starting_structure": "a calculated one from the Alexandria database"}, "ground_state": {"method": "r²SCAN+rVV10", "program": "dft", "energy_above_hull_meV_per_atom": 15, "magnetic_order": "none"}, "notes_on_the_results": {"notes": ["The bands are r²SCAN's, corrected by a fit to HSE06's own levels at 36 k-points. Near the edges the fit misses a point that is left out of it by about 4 meV, on average.", "The bands have a gap of 0.35 eV, against a gap of 0.26 eV in r²SCAN with spin–orbit coupling.", "Within 0.3 eV of their top, the valence bands have maxima at a point near k = (0.01, 0.5, 0.46) (8 valleys, in one spin–orbit branch), at a point near k = (0.25, 0.63, 0.01) (4 valleys, in one spin–orbit branch, 0.12 eV lower) and at a point near k = (0.25, 0.62, 0.01) (4 valleys, in one spin–orbit branch, 0.21 eV lower). Here k is in the reciprocal axes of the conventional cell. Valleys with a barrier of under 15 meV between them count as one. Where the coupling parts the spins, a valley that is named for a point may lie beside it.", "The undoped crystal's own electrons and holes change the coefficient by 10 μV/K or more up to 10¹⁸ per cm³ at 600 K and up to 10¹⁹ at 900 K, and the second set's often at heavier doping and lower temperature too. Those values hang on the gap, and on giving electrons and holes the same relaxation time.", "The highest power factor is sought among the dopings of 10¹⁷ to 10²¹ per cm³ that give the coefficient the carriers' own sign, and leave the Fermi level within 0.5 eV of the gap. At 300 K its coefficient is under 100 μV/K in size, so the carriers' own conduction of heat would leave a poor thermoelectric.", "The remaining notes are on the crystal's structure and ground state.", "In r²SCAN+rVV10, a gap as narrow as this crystal's is often half the real one, or less."]}, "run_times": {"this_property": ["r²SCAN single point, 2 runs (10 atoms): 8 s (32 k-points) and 20 s (160 k-points) on 4 vCPUs (AMD EPYC).", "r²SCAN single point with band energies (10 atoms, 96 k-points, bands at 63 k-points): 12 s on 16 vCPUs (AMD EPYC).", "r²SCAN single point with band energies, 4 runs (10 atoms, 96 k-points): from 17 s (bands at 8 k-points) to 30 s (bands at 42 k-points) on 4 vCPUs (AMD EPYC), summing to 88 s.", "r²SCAN+SOC single point with band energies, 12 runs (10 atoms, 81 k-points): from 21 s (bands at 6 k-points) to 4.2 min (bands at 90 k-points) on 16 vCPUs (Intel Xeon), summing to 17 min.", "Gaussian-process model of a hybrid's correction to the bands, 3 runs: 5 to 6 s each on 4 vCPUs (AMD EPYC), summing to 16 s.", "HSE06+SOC single point with band energies, 4 runs (10 atoms, 3×3×3 k-mesh, light settings): from 87 s (bands at 6 k-points) to 3.1 min (bands at 9 k-points) on 32 vCPUs (Intel Xeon), summing to 8.7 min.", "BoltzTraP2, band interpolation and Boltzmann transport (10 atoms, 22 bands, 694 irreducible k-points): 17 s on 4 vCPUs (AMD EPYC).", "BoltzTraP2, band interpolation and search for valleys (10 atoms, 22 bands, 694 irreducible k-points): 12 s on 4 vCPUs (AMD EPYC).", "Together these used 9.4 vCPU-hours."]}}